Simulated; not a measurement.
{"formula": "MnSc2CrO6", "space_group": "P2_1/c", "property": "band gap", "method": {"name": "HSE06, without phonons or spin–orbit coupling", "program": "dft", "known_error": "In our tests on 44 magnetic insulators of 3d metals, HSE06 missed the measured gap, mostly an edge of absorption, by 0.7 eV on average, and was usually too wide."}, "notes": ["Excitations within a partly filled d shell can absorb light far below this gap.", "Coordinates of k are in the reciprocal axes of the conventional cell.", "The remaining notes are on the crystal's structure and ground state.", "r²SCAN+U can choose the wrong magnetic order, or give one to a crystal that really has none."], "structure": {"cell": {"a": 4.953, "b": 5.276, "c": 9.461, "beta": 123.51}, "sites": [["Cr", "2a", 0, 0, 0], ["Mn", "2d", 0.5, 0, 0.5], ["Sc", "4e", 0.226, 0.068, 0.7566], ["O", "4e", 0.1123, 0.1982, 0.4147], ["O", "4e", 0.24, 0.7015, 0.4295], ["O", "4e", 0.382, 0.0728, 0.2322]], "relaxed_in": "r²SCAN+U (U = 1.7 eV on Mn and 1 eV on Cr)", "starting_structure": "a guess, made by putting other elements into a known structure and scaling its cell"}, "values": {"band_gap_eV": 3.14, "gap_type": "indirect, but nearly direct", "valence_top_at": "zone-boundary point k = (0, 0, 0.5)", "conduction_bottom_at": "Γ", "least_direct_gap_eV": 3.17, "least_direct_gap_at": "zone-boundary point k = (0, 0, 0.5)", "sizes_of_the_largest_moments_within_atomic_spheres_μB": {"Mn": 3.3, "Cr": 2.42}}, "ground_state": {"method": "r²SCAN+U", "program": "dft", "energy_above_hull_meV_per_atom": 39, "band_gap_eV": 1.67, "magnetic_order": "antiferromagnetic"}, "run_times": {"this_property": ["HSE06 single point with band energies (20 atoms, 36 k-points, bands at 7 k-points, spin-polarised): 56 s on 16 vCPUs (AMD EPYC)."]}}